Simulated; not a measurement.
{"property": "adsorption energy", "adsorbate": "RuCpEt(CO)2", "adsorbate_name": "dicarbonyl(cyclopentadienyl)(ethyl)ruthenium", "adsorbate_formula": "C9H10O2Ru", "surface": "bare Cu₂O(111)", "series": ["Adsorption of compounds of Ru on bare Cu₂O(111), changing the ligands"], "definition": "The energy of the slab with one adsorbate, less those of the relaxed clean slab and the free adsorbate, so that a negative one means binding. It has no zero-point, thermal or spin–orbit term.", "method": "Plane-wave PAW DFT, with a dipole correction and Gaussian smearing of 0.01 eV, extrapolated to none. r²SCAN+rVV10 relaxed the slabs at a cutoff of 570 eV with the Γ point. rev-vdW-DF2, RPBE-D3, HSE06-D3 and ωB97M-V are self-consistent single points on those structures, at 510 eV (570 for ωB97M-V). D3 is the dftd3 library's, with zero damping for RPBE and Becke–Johnson damping for HSE06. The free adsorbate is in a box, at Γ, relaxed from a conformer that the learned potential OrbMol chose. The DFT code's cutoffs are the middle of a smooth edge, and its single points have its search for lower electronic states. The slab's runs have no spin, and that with the adsorbate was tested for a magnetic state.", "slab": "The slab was cut from the bulk crystal, with 4 trilayers, of which the lowest 2 are held. Its back is bare and relaxed. Its cell has 32 O and 64 Cu, and one adsorbate on one side, which is 0.81 per nm².", "search": "The learned potential PET-MAD with D3 and another learned potential proposed poses from 240 starts and 48 further moves. DFT took a few steps in 14 trials, and went on to relax 4. The search was for the whole molecule, and didn't look for its reactions, whose products may lie much lower. A further search with PET-MAD, from 80 more starts, let the molecule's ligands slip on its metal, and DFT's trials include its best whole poses. Starts were put in contact, so a barrier may lie between the gas and a structure here.", "known_errors": "Against 25 measured energies of small molecules on bare MgO, TiO₂ and ZnO, r²SCAN+rVV10 passed our check. It missed them by 0.12 eV on average (20% of their mean), always binding too strongly, and changes between like cases by 0.08 eV (23%). The other methods' errors in the energies were 9% in rev-vdW-DF2, 17% in RPBE-D3, 24% in HSE06-D3 and 19% in ωB97M-V. None of those adsorbates had Ru, so this case counts as unchecked. In 76 adsorptions of molecules on silicon and, less often, its oxide and nitride, mostly weak ones, the mean differences from our values corrected to CCSD(T) were 8% (0.05 eV) for r²SCAN+rVV10, 10% for rev-vdW-DF2, 12% for ωB97M-V, 15% for RPBE-D3 and 17% for HSE06-D3. In 70 random cases, two searches that were at least as thorough as this one differed by over 0.05 eV in five (by up to 1.2 eV, or about 50%), and in a sixth only one of them found a minimum with the molecule whole. So a lower structure is missed in a few per cent or more. In 25 cases, 1.3 to 2 times the area moved the energy by 0.02 eV on average (1%), and 0.19 at most. In 27 cases on nine crystalline faces, a slab half as thick again moved it by 0.01 eV on average (1%) and 0.08 at most, but on rutile TiO₂(110) the thickness moved it by up to 0.3 eV (12%).", "notes": ["This is the stoichiometric face, whose singly bonded Cu have sunk sideways, 1.6 Å from their sites, and move easily. A face without them may be more stable, and wasn't tried.", "The energies here count from a higher, metastable form."], "adsorption_energy_eV": {"r²SCAN+rVV10": -1.45, "rev-vdW-DF2": -1.15, "RPBE-D3": -1.4, "HSE06-D3": -1.34, "ωB97M-V": -1.21}, "agreement": "The 5 functionals agree on the sign. They span 0.30 eV, or 21% of r²SCAN+rVV10's value.", "log10_of_the_desorption_rate_per_s": {"about": "Only an estimate, which takes the binding energy for the barrier. Its prefactor of 1e16 per second is assumed, and could be off by two or three powers of ten. Each 0.1 eV of error in the energy is about another, and r²SCAN+rVV10 mostly binds too strongly, so the true rate is probably higher, and may lie outside the range. A reaction may come first.", "150 °C": {"r²SCAN+rVV10": -1, "range_over_the_functionals": [-1, 2]}, "300 °C": {"r²SCAN+rVV10": 3, "range_over_the_functionals": [3, 6]}}, "in_r²SCAN+rVV10": {"geometry": {"about": "A bond here is a distance within 0.4 Å of the sum of two covalent radii, or 0.3 Å with H.", "binding": "Its Ru is bonded to 1 Cu of the surface; 1 of its C is bonded to 1 Cu of the surface.", "bonds_to_the_surface": {"adsorbate Ru (which had bonds to 8 C) to surface Cu (which had bonds to 1 O)": {"ang": [2.58], "bond_index_ICOBI": [0.27]}, "adsorbate C (which had bonds to 1 O and 1 Ru) to surface Cu (which had bonds to 1 O)": {"ang": [2.0], "bond_index_ICOBI": [0.36]}}, "height_of_its_lowest_O_over_the_outermost_O_ang": 1.21, "its_most_changed_bonds_free_and_adsorbed_ang": {"Ru–C": [[1.847, 1.919], [2.288, 2.23], [2.154, 2.194], [2.298, 2.259]], "C–O": [[1.152, 1.164], [1.152, 1.151]], "C–C": [[1.418, 1.428], [1.434, 1.43], [1.519, 1.516], [1.416, 1.414]]}, "angles_free_and_adsorbed_deg": {"at its bonded C": [[179.0], [152.9]]}, "largest_move_in_the_slab_but_for_H_ang": {"Cu": 1.36}, "shortest_distance_to_its_periodic_images_ang": 6.65}, "parts_of_the_energy_eV": {"straining_the_slab": 0.59, "straining_the_adsorbate": 0.52, "joining_the_two_in_those_shapes": -2.56}, "rVV10's_term_within_the_whole_eV": -0.66, "bader_charges_e": {"net_on_the_adsorbate's_atoms": 0.04, "at_its_closest_bonds_before_and_after": {"adsorbate Ru (which had bonds to 8 C)": [0.85, 0.8], "adsorbate C (which had bonds to 1 O and 1 Ru)": [0.98, 0.86], "surface Cu (which had bonds to 1 O)": [0.32, 0.51]}}, "dipole_of_the_free_adsorbate_debye": 3.34, "shift_of_the_vacuum_level_on_adsorption_eV": -1.35, "other_relaxed_structures": [{"binding": "2 of its O are each bonded to 1 Cu of the surface.", "closest_bonds": ["adsorbate O (which had bonds to 1 C) to surface Cu (which had bonds to 1 O), 1.94 Å", "adsorbate O (which had bonds to 1 C) to surface Cu (which had bonds to 1 O), 1.98 Å"], "energy_from_the_same_zero_eV": -1.38}], "structure": {"about": "In Å, from the slab's nearest atom, with z along the outward normal.", "cell_ang": [[11.965, 0.0, 0.0], [-5.982, 10.362, 0.0], [0.0, 0.0, 30.0]], "adsorbate": ["Ru 0.18 -0.31 2.55", "C 0.85 -1.65 4.20", "C 0.96 -2.41 2.98", "C -0.34 -2.56 2.46", "C -1.27 -1.91 3.33", "C -0.53 -1.38 4.42", "H 1.67 -1.38 4.85", "H 1.87 -2.75 2.52", "H -0.60 -3.07 1.54", "H -2.33 -1.84 3.18", "H -0.94 -0.81 5.24", "C 0.78 1.65 4.93", "C -0.15 1.50 3.75", "H 0.55 2.58 5.47", "H 1.83 1.72 4.63", "H 0.69 0.83 5.65", "H -0.06 2.36 3.08", "H -1.19 1.44 4.06", "C 1.76 0.58 2.18", "O 2.77 1.14 2.12", "C -1.13 0.65 1.52", "O -2.11 1.27 1.41"], "nearest_atoms_of_the_slab": ["Cu 0.00 0.00 0.00", "O -0.64 -3.00 -0.82", "Cu -0.69 -4.80 -0.39", "O 2.70 -1.92 0.21", "Cu -1.98 3.01 -0.61", "Cu 1.10 -2.43 -0.48", "Cu -3.81 0.49 -0.57", "Cu -2.18 -2.01 -0.55", "O -3.71 2.33 -0.83", "Cu 2.77 -0.24 -0.51", "O -0.34 3.34 0.14", "O 2.69 1.59 -0.85", "O -3.63 -1.17 0.13", "Cu 3.98 2.82 -0.39", "Cu 1.16 2.55 -0.43", "O -0.40 0.39 -1.84", "O -0.77 -6.45 0.32", "Cu 1.73 -4.88 -0.69", "Cu 4.21 -2.67 -0.39"]}}, "orbital_levels_from_the_vacuum_eV": {"about": "A thin slab's edges differ from a thick crystal's, and may be those of either face. An empty level within 1.2 eV of the vacuum is left out.", "r²SCAN+rVV10": {"clean_slab_over_the_whole_zone": {"highest_filled": -5.16, "lowest_empty": -4.29}, "free_adsorbate": {"highest_filled": -5.7, "lowest_empty": -1.58}, "with_the_adsorbate_on_the_mesh": {"highest_filled": -3.84, "lowest_empty": -2.94, "shares_of_those_on_the_adsorbate": [0.0, 0.02]}}, "HSE06": {"clean_slab_over_the_whole_zone": {"highest_filled": -5.8, "lowest_empty": -3.76}, "free_adsorbate": {"highest_filled": -6.2}, "with_the_adsorbate_on_the_mesh": {"highest_filled": -4.45, "lowest_empty": -2.42, "shares_of_those_on_the_adsorbate": [0.01, 0.03]}}}, "runs_below": "They are those on the slab with its adsorbate, and any that ran out of memory. The references' had like inputs, and are left out with their warnings. The first steps were stopped after six on purpose, which the DFT code can call a failure.", "run_times": ["relaxations with a learned potential, and not DFT (118 atoms): 67 s on one shared H100.", "search for poses with the learned potential PET-MAD-S 1.6.0 and D3, 2 runs (118 atoms): 1,222 to 2,221 s each on 16 vCPUs (AMD EPYC, Intel Xeon).", "r²SCAN+rVV10 first steps from several poses in the DFT code, 4 runs (118 atoms): 243 to 916 s each on 8 vCPUs (AMD EPYC, Intel Xeon).", "r²SCAN+rVV10 relaxation, 6 runs (118 atoms): 244 to 813 s each on 8 vCPUs (AMD EPYC, Intel Xeon).", "run in the DFT code that needed more memory, 4 runs: 336 to 618 s each on 8 vCPUs (AMD EPYC, Intel Xeon).", "r²SCAN+rVV10 single point, 3 runs (118 atoms): 148 to 241 s each on 16 vCPUs (AMD EPYC).", "rev-vdW-DF2 and RPBE single points (118 atoms): 126 s on 8 vCPUs (Intel Xeon).", "HSE06 single point (118 atoms): 834 s on 8 vCPUs (AMD EPYC).", "ωB97M-V single point (118 atoms): 1,272 s on 16 vCPUs (AMD EPYC)."]}